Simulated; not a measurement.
{"formula": "C12H10Mn2N4O10", "space_group": "P2_1/c", "property": "orbital make-up of the electronic states", "method": {"name": "r²SCAN+rVV10, with Löwdin's projections of the states", "program": "our DFT code", "known_error": "In our tests on 61 crystals, our DFT code and VASP agreed within 0.05 eV on a centre and 1 point on a share nine times in ten, but another choice of orbitals often changes a share by 10 to 60% of itself, and typically moves a centre by 0.1 eV, or by 0.3 for an early metal's d and 0.7 for a metal's p."}, "notes": ["Our DFT code projects the states on free atoms' orbitals, made orthogonal by Löwdin's method, and our own script averages over energy, so counts and shares are approximate.", "A shell's centre is the mean energy of the middle 80% of its filled states, over all its element's atoms, and its marks are the means around their 10% and 90% points. Its count includes its share of the bonds, so a formally empty shell has one too.", "What a shell has below the lowest energy that is counted, as in the 2s bands of N, O and F, is left out, so its count can be short.", "Energies are from the valence-band top, and states are counted down to −12 eV. A shell may have gaps between its marks, so its centre is a mean and needn't be a level. Weight in a distant band can pull a mark far out, and the centre too.", "The shares of the highest filled and the lowest empty state are means over any states that are degenerate with them. Those within 0.3 eV can differ, since a flatter band nearby can outweigh that state.", "The rest of the states lies in shells that aren't named, such as most elements' outer s, or in no orbital, as between the atoms. Most metals' empty p shells aren't projected on, so their neighbours' counts and shares take in part of that weight.", "The remaining notes are on the crystal's structure and ground state.", "Without a U, the gap in r²SCAN+rVV10 of a compound with moments on an open d shell can be several times too narrow.", "r²SCAN+rVV10 can choose the wrong magnetic order, or give one to a crystal that really has none."], "values": {"filled_shells": {"Mn 3d": {"electrons_per_atom": 5.2, "centre_eV": -1.7, "lower_mark_eV": -4.7, "upper_mark_eV": -0.1}, "C 2p": {"electrons_per_atom": 2.1, "centre_eV": -6.69, "lower_mark_eV": -9.8, "upper_mark_eV": -3.2}, "O 2p": {"electrons_per_atom": 4.8, "centre_eV": -5.13, "lower_mark_eV": -8.9, "upper_mark_eV": -2.6}, "N 2p": {"electrons_per_atom": 3.3, "centre_eV": -5.47, "lower_mark_eV": -9.5, "upper_mark_eV": -2.7}, "H 1s": {"electrons_per_atom": 0.5, "centre_eV": -7.65, "lower_mark_eV": -9.9, "upper_mark_eV": -4.7}}, "shares_within_0.3_eV_of_the_valence_band_top_percent": {"Mn 3d": 65, "O 2p": 23, "N 2p": 4, "C 2p": 2, "the rest": 5}, "shares_within_0.3_eV_of_the_conduction_band_bottom_percent": {"C 2p": 59, "N 2p": 25, "O 2p": 11, "Mn 3d": 2, "the rest": 4}, "shares_of_the_highest_filled_state_percent": {"Mn 3d": 65, "O 2p": 26, "C 2p": 2, "N 2p": 2, "the rest": 5}, "shares_of_the_lowest_empty_state_percent": {"C 2p": 61, "N 2p": 21, "O 2p": 12, "Mn 3d": 3, "the rest": 4}}, "structure": {"cell": {"a": 7.373, "b": 11.158, "c": 10.814, "beta": 121.44}, "sites": [["Mn", "4e", 0.2025, 0.1745, 0.4848], ["C", "4e", 0.2058, 0.1573, 0.7735], ["C", "4e", 0.2293, 0.0728, 0.8905], ["C", "4e", 0.2509, 0.6167, 0.4746], ["C", "4e", 0.2669, 0.0516, 0.1129], ["C", "4e", 0.2698, 0.5718, 0.6004], ["C", "4e", 0.4106, 0.5477, 0.9635], ["O", "4e", 0.1353, 0.6496, 0.1126], ["O", "4e", 0.1532, 0.2368, 0.28], ["O", "4e", 0.2276, 0.5154, 0.9323], ["O", "4e", 0.244, 0.1155, 0.682], ["O", "4e", 0.4613, 0.6487, 0.9411], ["N", "4e", 0.2354, 0.5442, 0.371], ["N", "4e", 0.2426, 0.1243, 0.0067], ["H", "4e", 0.1627, 0.5982, 0.0511], ["H", "4e", 0.1881, 0.6054, 0.2051], ["H", "4e", 0.2516, 0.7119, 0.4557], ["H", "4e", 0.2774, 0.0955, 0.2059], ["H", "4e", 0.2862, 0.6313, 0.6846]], "relaxed_in": "r²SCAN+rVV10", "starting_structure": "a measured one from the Crystallography Open Database"}, "ground_state": {"method": "r²SCAN+rVV10", "program": "our DFT code", "energy_above_hull_meV_per_atom": 176, "magnetic_order": "antiferromagnetic"}, "notes_on_the_results": {"notes": ["The remaining notes are on the crystal's structure and ground state.", "Its volume ends 5% smaller than in the measured structure from which it began. The calculation leaves out thermal and zero-point expansion."]}, "run_times": {"this_property": ["Our DFT code, r²SCAN+rVV10 single point with density of states (76 atoms, 36 k-points, 240-point k-mesh for the density of states, spin-polarised): 17 min on 16 vCPUs (AMD EPYC)."]}}